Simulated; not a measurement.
{"formula": "Ca", "space_group": "Fm-3m", "property": "the elastic constants, and the bulk, shear and Young's moduli", "method": {"name": "small strains, starting from the crystal as relaxed in AM05", "program": "VASP 6.6.1", "run_in": "AM05", "as_run": ["VASP strained the relaxed crystal, in AM05."], "in_general": "The cell is strained slightly along each independent direction, its atoms are relaxed, and the elastic constants are read from the stresses, in the ground state's own method and magnetic order. The moduli are Hill's means for a dense polycrystal at 0 K. They say how a perfect crystal gives at first, and nothing of when it yields or breaks. Our DFT code, VASP or ABINIT gives the forces and stresses, and our own scripts fit the constants to them. Outside our DFT code they also relax the atoms, and they correct VASP's stress for its cutoff."}, "notes": ["VASP strained the relaxed crystal, in AM05."], "caution": "Some of these results are doubtful; see the notes after them.", "values": {"bulk_modulus_in_GPa": 17, "shear_modulus_in_GPa": 8, "Young's_modulus_in_GPa": 21}, "structure": {"cell": {"a": 5.485}, "sites": [["Ca", "4a", 0, 0, 0]], "relaxed_in": "AM05", "starting_structure": "a measured one from the Crystallography Open Database"}, "notes_on_the_results": {"notes": ["Elastic constants in GPa (atoms relaxed under strains of about 2%): C₁₁ = 22.7, C₁₂ = 14.8, C₄₄ = 13.4.", "A polycrystal, by Hill's mean: bulk modulus 17.4 GPa, shear modulus 8.3 GPa, Young's modulus 21.4 GPa, Poisson's ratio 0.30. The crystal is so anisotropic that the mean is only a rough guide, since Reuss's and Voigt's bounds put the shear modulus between 6.9 and 9.7 GPa."]}, "run_times": {"this_calculation": ["The learned potential PET-OMat, finite-difference Hessian to precondition DFT's relaxation, 2 runs (1 atom): 1 s each on 4 vCPUs (AMD EPYC).", "VASP, AM05 relaxation in a fixed cell for the elastic constants, 2 runs (1 atom, 21×21×21 k-mesh, 1 step): 52 to 55 s each on 16 vCPUs (AMD EPYC).", "Together these used 29 vCPU-minutes."]}}